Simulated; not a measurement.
{"formula": "Nb3B4", "space_group": "Immm", "property": "dilute substitutional solute", "of": {"solute": "Si"}, "method": {"name": "r²SCAN supercell, relaxed in a fixed cell and corrected for its strain", "program": "dft", "known_error": "In pure non-magnetic metals, plain r²SCAN missed 22 measured heats of solution by 0.13 eV on average and up to 0.5, 32 changes of volume by 0.6 Å³ and up to 3.8, with transition metals' the worst, and 18 bindings with a vacancy by 0.07 eV and up to 0.2, and all three heats at saturation were 0.3 to 0.7 eV too high; no compound was checked."}, "notes": ["One atom of Si took the place of one of B or Nb in a supercell of 63 atoms that repeats every 9.4 Å, and the atoms were relaxed in the fixed cell. Each of four unlike sites was calculated.", "An element's sites are numbered in the order in which the structure lists them."], "structure": {"cell": {"a": 3.145, "b": 3.302, "c": 14.096}, "sites": [["Nb", "2a", 0, 0, 0], ["Nb", "4j", 0.5, 0, 0.185], ["B", "4i", 0, 0, 0.4358], ["B", "4j", 0.5, 0, 0.3678]], "relaxed_in": "r²SCAN", "starting_structure": "a calculated one from the Materials Project"}, "values": {"replaces": "B", "site": ["B", "4j", 0.5, 0, 0.3678], "heat_of_solution_from_its_element_eV": 1.0, "chemical_potential_of_the_replaced_atom_for_that_heat_from_its_element_eV": -0.75, "heat_of_solution_at_saturation_eV": 1.35, "change_of_volume_Å3_per_solute_atom": 8.0}, "ground_state": {"method": "r²SCAN", "program": "dft", "energy_above_hull_meV_per_atom": 0, "magnetic_order": "none"}, "notes_on_the_results": {"notes": ["Its heat of solution on B2 is 1.00 eV, counted from Si (space group Fd-3m). That is for the growth of the host that favours the solute most, with a chemical potential, counted from the element at 0 K, of −0.75 eV for B, in equilibrium with solid Nb₅B₆ from the Materials Project. The heat would be 1.76 eV on B1, 2.67 eV on Nb2 and 4.59 eV on Nb1, in the growth that favours each. So those differences needn't be site preferences. The Si prefers the site of B2 to that of Nb2 by 1.93 eV where the host is grown poorest in B, and the site of B2 to that of Nb2 by 1.48 eV where it is poorest in Nb. At saturation the heat on B2 is 1.35 eV, with chemical potentials, counted from the elements at 0 K, of −0.28 eV for Si and −0.68 eV for B, in equilibrium with solid NbSi₂ from the Materials Project and solid Nb₅Si₃B from the Materials Project. The higher the heat at saturation, the less dissolves.", "With the Si on B2, relaxing moves the nearest atoms: 2 B by 0.12 Å outwards. The Si ends 0.10 Å off the site, and as nearest neighbours has 2 B at 2.01 Å. By the cell's stress and the host's bulk modulus, each atom of Si would swell the crystal by 8.0 Å³, or 76% of a mean atom's volume. For the fixed cell's strain, 0.06 eV has been taken off its energy there. For a large misfit, larger cells changed the heats by up to 0.2 eV in our three tests, and may change them by more. This state has no moments, and no run started with one on the solute.", "On B1 the Si would change the volume by +8.4 Å³, and has 3 B at 1.98 Å. On Nb2 it would change the volume by −3.1 Å³, and has 7 B at 2.26 to 2.64 Å and 4 Nb at 2.67 Å. On Nb1 it would change the volume by −1.0 Å³, and has 12 B at 2.22 to 2.74 Å.", "No site between the atoms was calculated. Each cell was relaxed again after the Si had been pushed 0.3 Å off its place, so that no symmetry could hold it. That lowered the cell's energy by 0.06 eV for the lone Si on Nb1, and the results above are for that form. A lower form may still have been missed. Zero-point motion and the entropy of vibrations are left out."]}, "run_times": {"this_property": ["Choice of a supercell: 4 s on 16 vCPUs (AMD EPYC).", "r²SCAN single point, 13 runs: from 17 s (7 atoms, 1,728 k-points) to 2.0 min (63 atoms, 192 k-points) on 16 vCPUs (AMD EPYC), summing to 10 min.", "r²SCAN relaxation in a fixed cell, 13 runs (63 atoms, 3×3×3 k-mesh): from 11 s to 49 s (both of those: 5 steps) on 16 vCPUs (AMD EPYC), summing to 6.3 min.", "Together these used 4.4 vCPU-hours.", "Its runs, timed or not, include those on the perfect crystal, but not any shared ones behind its elements' energies and its competing phases."]}}